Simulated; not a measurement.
{"formula": "Mg3NF3", "space_group": "Pm-3m", "property": "electronic permittivity and Born charges", "method": {"name": "HSE06 perturbation theory, with the ions held, on the structure from r²SCAN", "program": "dft", "known_error": "In our tests of HSE06 on 19 crystals without moments, the electronic permittivity was typically 2% from the measured one, and at worst 35% too low."}, "notes": ["The indices and the reflectance, at normal incidence, hold well below the gap and above the vibrations, and the polarisability is by Clausius and Mossotti's relation.", "Tensors have x along a and y in the plane of a and b, and a Born tensor is that of the atom at its site's listed position, with a row for each direction of the field.", "The structure's stability wasn't tested in HSE06.", "The remaining notes are on the crystal's structure and ground state.", "The gap in r²SCAN is typically 20 to 30% too narrow, by our tests."], "values": {"electronic_permittivity": 2.59, "refractive_index": 1.61, "principal_refractive_indices": [1.608, 1.608, 1.608], "birefringence": 0.0, "reflectance_below_the_gap": 0.054, "electronic_polarisability_Å3_per_formula_unit": 6.14, "electronic_permittivity_tensor": [[2.59, 0, 0], [0, 2.59, 0], [0, 0, 2.59]], "born_charges_e": [{"site": "Mg", "mean": 1.94, "tensor": [[2.17, 0, 0], [0, 1.82, 0], [0, 0, 1.82]]}, {"site": "N", "mean": -1.98}, {"site": "F", "mean": -1.27, "tensor": [[-0.64, 0, 0], [0, -1.59, 0], [0, 0, -1.59]]}]}, "structure": {"cell": {"a": 4.205}, "sites": [["Mg", "3c", 0, 0.5, 0.5], ["N", "1b", 0.5, 0.5, 0.5], ["F", "3d", 0.5, 0, 0]], "relaxed_in": "r²SCAN", "starting_structure": "a measured one from the Crystallography Open Database"}, "ground_state": {"method": "r²SCAN", "program": "dft", "energy_above_hull_meV_per_atom": 0, "magnetic_order": "none"}, "run_times": {"this_property": ["HSE06 single point (7 atoms, 32 k-points): 5 s on 16 vCPUs (AMD EPYC).", "HSE06 DFPT permittivity and Born charges with their ground state (7 atoms, 32 k-points, 32-point k-mesh for the field's response in a reduced basis, 3×3×3 k-mesh for the exact exchange in that response): 83 s on 16 vCPUs (AMD EPYC).", "Together these used 23 vCPU-minutes."]}}